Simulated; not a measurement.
{"formula": "SbP3O9", "space_group": "C222_1", "property": "refractive index and optical absorption", "method": {"name": "r²SCAN by independent particles, moved to HSE06's gap, without excitons, local fields, phonons or spin–orbit coupling", "program": "dft", "known_error": "In our tests on 54 crystals with direct gaps over 1.2 eV, it missed the refractive index measured below the gap by 3% on average, while Abbe numbers were about a quarter too high, and absorption near the edge was often only half the measured."}, "notes": ["The onsets share the error of HSE06's gap. In our tests on 19 crystals other than halides to which it gave over 6 eV, HSE06 missed the measured gap, mostly an edge of absorption, by 0.65 eV on average, and was usually too narrow.", "Coordinates of k are in the reciprocal axes of the conventional cell.", "The remaining notes are on the crystal's structure and ground state.", "The gap in r²SCAN is typically 20 to 30% too narrow, by our tests.", "With spin–orbit coupling a gap in r²SCAN is usually too narrow, so it needn't be nearer the real one than the gap without."], "caution": "Some of these results are doubtful; see the notes after them.", "values": {"refractive_index_at_long_wavelengths": 1.72, "electronic_permittivity": 2.97, "refractive_index_at_589_nm": 1.75, "refractive_index_at_589_nm_by_polarisation": {"along a": 1.72, "along b": 1.76, "along c": 1.76}, "birefringence_at_long_wavelengths": 0.033, "birefringence_at_589_nm": 0.035, "abbe_number": 43, "onset_of_direct_absorption_at_1_per_μm_eV": 6.19, "onset_above_band_gap_eV": 0.17, "onset_of_direct_absorption_at_10_per_μm_eV": 6.22, "direct_absorption_at_589_nm_per_μm": 0, "efficiency_of_an_ideal_solar_cell_0.5_μm_thick_by_direct_absorption_percent": 0.0}, "structure": {"cell": {"a": 8.684, "b": 11.261, "c": 7.062}, "sites": [["Sb", "4a", 0.1589, 0, 0], ["P", "4a", 0.7316, 0, 0], ["P", "8c", 0.0174, 0.325, 0.4577], ["O", "4b", 0, 0.3778, 0.25], ["O", "8c", 0.0056, 0.1964, 0.0303], ["O", "8c", 0.119, 0.3942, 0.94], ["O", "8c", 0.1674, 0.3747, 0.5334], ["O", "8c", 0.1819, 0.0279, 0.6777]], "relaxed_in": "r²SCAN", "starting_structure": "a guess, made by putting other elements into another crystal's structure, and relaxing or resizing it with learned potentials"}, "ground_state": {"method": "r²SCAN", "program": "dft", "energy_above_hull_meV_per_atom": 9, "magnetic_order": "none"}, "notes_on_the_results": {"notes": ["Every transition is moved up by 0.85 eV, which makes the least direct gap 6.19 eV, as in HSE06. The band gap in HSE06 is 6.02 eV, and without phonons nothing is absorbed between the two.", "The transition across r²SCAN's least direct gap, at a point near k = (0.52, 0.46, 0.41), is allowed: its Kane energy 2|p|²/m is 1.18 eV, as a mean over polarisations (2.4 along a, 1.2 along b and 0.04 along c). Another strong transition lies only 0.04 eV higher, and isn't counted.", "Up to 13 eV, the mean ε₂, smoothed by 0.1 eV, has peaks of 3.3 at 6.8 eV and 3.3 at 11.4 eV.", "Spin–orbit coupling, which is left out, narrows the least direct gap by 0.21 eV, and may move the onsets by as much.", "The remaining notes are on the crystal's structure and ground state.", "An estimate puts this formula's other structure higher. It rests on a stored DFT result in the DFT code's r²SCAN+rVV10, shifted by a fit to the scale of the DFT code's r²SCAN. Only the shift depends on a structure that a learned potential relaxed."]}, "run_times": {"this_property": ["HSE06 single point with band energies (26 atoms, 3×3×3 k-mesh, bands at 6 k-points): 35 s on 16 vCPUs (AMD EPYC).", "r²SCAN single point with independent-particle optics (26 atoms, 48 k-points, 12-point k-mesh for the optics, 160 bands, k·p interpolation between the k-points): 63 s on 4 vCPUs (AMD EPYC).", "r²SCAN single point with independent-particle optics (26 atoms, 48 k-points, 1 k-point for the optics, 48 empty bands): 37 s on 4 vCPUs (AMD EPYC).", "Together these used 16 vCPU-minutes."]}}